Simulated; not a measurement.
{"formula": "Cu2MgO4", "space_group": "I4_1/a", "property": "point defect", "of": {"defect": "Sc on Mg's site"}, "method": {"name": "r²SCAN supercell at one k-point, searched from several starting structures in PBEsol, relaxed in VASP, given its energies by single points in our DFT code, corrected for its size, and set against HSE06's band edges", "program": "VASP 6.6.1 for the supercells' structures, with our DFT code for their energies, our DFT code for the band edges and the permittivity, and pydefect 0.10.1 for the correction", "known_error": "Twenty donors' levels were 0.15 eV from measured ones on average, but the seven deeper than 0.1 eV were 0.4 off and the worst 1.4; formation energies were 0.5 eV off for Schottky and Frenkel pairs, nearly all in halides, and a like calculation of neutral oxygen vacancies was 0.8 eV off. All those tests but the oxygen vacancies' had VASP's energies for the supercells, and not our DFT code's. The cells weren't relaxed again in our DFT code, which would usually change the energies only slightly."}, "notes": ["Charges from +1 to −1 were calculated, in a supercell of 84 atoms whose images lie 9.7 Å apart. There, at one mean-value k-point, away from Γ, VASP relaxed ten defect structures with PBEsol, and then, with r²SCAN, the best at each charge that the defect held. A relaxation stops, often at its first step in the second functional, once it is predicted to gain under 4 meV more in the first or 8 meV in the second, and that gain is counted. One that runs out of steps may have up to 50 meV left. The size correction (after Kumagai and Oba) uses a static permittivity of 11 to 24 by axis.", "Only the nearest neighbours are listed, so longer bonds may be left out.", "The remaining notes are on the crystal's structure and ground state.", "In our tests on oxides and fluorides of Cu or Ag that is beyond divalent, the gap in r²SCAN was typically 45 to 65% narrower than HSE06's, which may itself be too wide."], "caution": "Some of these results are doubtful; see the notes after them.", "structure": {"origin_choice": 2, "cell": {"a": 5.368, "c": 9.313}, "sites": [["Cu", "8c", 0, 0, 0], ["Mg", "4b", 0, 0.25, 0.625], ["O", "16f", 0.1569, 0.0468, 0.8272]], "relaxed_in": "r²SCAN", "starting_structure": "a calculated one from the Alexandria database"}, "values": {"host_band_gap_eV": 2.12, "stable_charges": [1, 0], "further_charges_may_be_stable": true, "transition_levels": [{"charges": "+1/0", "above_valence_band_eV": 2.0, "below_conduction_band_eV": 0.12, "kind": "shallow donor"}], "formation_energy_with_fermi_level_at_valence_band_top_eV": {"+1": -1.94, "0": 0.06}, "formation_energy_with_fermi_level_in_mid_gap_eV": -0.88, "growth_for_these_energies": {"chemical_potentials_from_elements_at_0_K_eV": {"Sc": -9.64, "Mg": -5.95}, "in_equilibrium_with": ["the phases into which the crystal would decompose, in its place", "solid MgO from the Materials Project", "solid Sc₂O₃ from the Materials Project"]}}, "ground_state": {"method": "r²SCAN", "program": "our DFT code", "energy_above_hull_meV_per_atom": 12, "magnetic_order": "none"}, "notes_on_the_results": {"notes": ["Aligned by the mean electrostatic potential, HSE06's valence-band top lies 0.93 eV below r²SCAN's, and its conduction-band bottom 0.33 eV above r²SCAN's, whose gap is 0.86 eV with the supercell's settings. Unless it is said below, a deep level stays put while those edges move, so its depth changes by that edge's shift.", "The formation energies and levels are from single points in our DFT code with r²SCAN, at the same k-point, on the structures that VASP relaxed: the perfect cell's and the defect's at a charge of +1. The elements' energies are our DFT code's too, as the chemical potentials are. The structures, the spins, the orbitals that decide which states count and the band masses are VASP's. So are r²SCAN's own gap and band edges above.", "The level (+1/0) is shallow: no deeper state of its electron was found by a search that began in PBEsol, and a hydrogen-like model with a calculated band mass of 1.9 free-electron masses binds it by roughly 0.12 eV.", "At a charge of +1, it has 8 O at 2.19 to 2.29 Å, where Mg had 8 O at 2.19 to 2.33 Å.", "By these energies the crystal can't form from O₂ at 1000 K and 1 bar (−1.10 eV for O), so, of the growths that its competing phases allow, the one that needs the least of that gas is taken, whether or not it is the best. These energies put the crystal 10 meV per atom above its competing phases of other formulas, which is within the functional's error, so it is taken as level with them, which narrows the chemical potentials' range or fixes them.", "Where Sc has a partly filled d or f shell, its levels are less sure, since r²SCAN misplaces such a shell. At a charge of −1 the extra electrons spread widely from each of the search's usual starting structures that settled in PBEsol, whose conduction band lies too low. So four distorted starting structures were relaxed again at a k-point where that band lies 0.20 eV higher. None gave a settled structure with those electrons localised in the gap. A DX centre isn't ruled out.", "With the Fermi level less than 1.94 eV above the valence-band top its energy is below zero, so it would form until it had pushed the Fermi level back."]}, "run_times": {"this_property": ["Our DFT code, r²SCAN single point (14 atoms, 75 k-points): 3 s on 4 vCPUs (AMD EPYC).", "Our DFT code, HSE06 single point with band energies (14 atoms, 5×5×5 k-mesh, bands at 1 k-point): 47 s on 16 vCPUs (Intel Xeon).", "Our DFT code, r²SCAN single point with band energies (14 atoms, 128 k-points, bands at 4 k-points): 4 s on 4 vCPUs (AMD EPYC).", "Our DFT code, r²SCAN DFPT Γ-point phonons, permittivity and Born charges with their ground state (14 atoms, 6×6×6 k-mesh, further k-points of its own for the field's response): 47 s on 16 vCPUs (AMD EPYC).", "pydefect, finite-size charge corrections, 9 runs: 2 to 3 s each on 4 vCPUs, summing to 19 s.", "Our DFT code, r²SCAN single point, 2 runs (84 atoms, 1 k-point): 37 s and 51 s (charged cell) on 4 vCPUs (Intel Xeon).", "Its runs, timed or not, include those on the perfect crystal, and any on an element, but not those behind its hull of competing phases."]}}